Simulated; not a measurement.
{"formula": "AlAs", "space_group": "F-43m", "property": "a first look at the phonon spectrum and its stability", "method": {"name": "harmonic phonons in a learned potential, starting from the crystal as relaxed in r²SCAN", "program": "the learned potential PET-OMat", "settings": {"potential": "PET-OMat"}, "run_in": "PET-OMat", "by_quantity": ["standard entropy: PET-OMat, harmonic, on a structure that the potential relaxed and DFT didn't, at 298 K", "heat capacity: PET-OMat, harmonic, at constant volume, on a structure that the potential relaxed and DFT didn't, at 298 K", "highest phonon at Γ without LO–TO splitting: PET-OMat, harmonic, on a structure that the potential relaxed and DFT didn't"], "in_general": "The potential, and not DFT, relaxes the crystal. Force constants come from moving each atom in a supercell. A potential has no electric fields or spins, so the LO–TO splitting is missing. In PET-MAD, 14 of 217 non-magnetic crystals known at room temperature have imaginary modes, and nine in ten of the stable ones' entropies lie within 8% of measured ones (CRC Handbook; Robie and Hemingway, 1995). The potential gives the forces, and no DFT is run. Our own scripts relax the crystal, and find the force constants and frequencies at the calculated wavevectors. phonopy interpolates, and the scripts sum over its modes."}, "notes": ["Dispersion: every mode's frequency in cm⁻¹ along three lines from Γ, in the reciprocal axes of the conventional cell, up to the wave that doubles the primitive cell. A point with * is interpolated."], "structure": {"cell": {"a": 5.678}, "sites": [["Al", "4a", 0, 0, 0], ["As", "4c", 0.25, 0.25, 0.25]], "relaxed_in": "r²SCAN", "starting_structure": "a measured one from the Crystallography Open Database"}, "values": {"has_no_imaginary_phonon_by_a_learned_potential": true, "lowest_optical_phonon_at_Γ_(negative_if_imaginary)_by_a_learned_potential_in_cm⁻¹": 348, "highest_phonon_at_Γ_without_the_LO_shift_by_a_learned_potential_in_cm⁻¹": 348, "lowest_phonon_among_the_waves_that_double_the_cell_(negative_if_imaginary)_by_a_learned_potential_in_cm⁻¹": 70, "most_imaginary_phonon_(negative_or_0_if_there_is_none)_by_a_learned_potential_in_cm⁻¹": 0, "top_of_the_phonon_spectrum_by_a_learned_potential_in_cm⁻¹": 385, "mean_phonon_frequency_by_a_learned_potential_in_cm⁻¹": 230, "ratio_of_the_lowest_phonon_gap's_upper_edge_to_its_lower_(1_if_there_is_no_gap)_by_a_learned_potential": 1.5, "zero-point_energy_by_a_learned_potential_in_meV_per_atom": 42.7, "vibrational_entropy_at_298_K_by_a_learned_potential_in_J/(K·mol_of_atoms)": 27.8, "harmonic_heat_capacity_at_298_K_by_a_learned_potential_in_J/(K·mol_of_atoms)": 22.1}, "notes_on_the_results": {"notes": ["Harmonic phonons in the learned potential PET-OMat, which learned PBE, from moving each atom in a supercell at least 16 Å across. The potential itself relaxed the crystal, to 23.53 Å³ per atom, and every value here is for that structure, which DFT didn't relax. The potential has no electric fields, so a polar insulator's LO–TO splitting is missing, and the top of its spectrum may be too low.", "Stability: no mode is imaginary at the wavevectors that were calculated, and the interpolation finds none between them, though it can miss a weak instability to a uniform strain.", "At Γ the optical modes are at 348 (×3) cm⁻¹. The whole spectrum's top is 385 cm⁻¹.", "On the zone's boundary, where a wave doubles the cell, the lowest mode at each point is 70 cm⁻¹ at L and 96 cm⁻¹ at X. The softest has 75% of its kinetic energy on As and 25% on Al, and moves the atoms mostly across the wavevector.", "Branches, with each element's share of their kinetic energy: 3 from 0 to 208 cm⁻¹ (80% As, 20% Al); 3 from 312 to 385 cm⁻¹ (80% Al, 20% As). The gap between them is 104 cm⁻¹ wide, and the frequency of its upper edge is 1.50 times that of its lower edge.", "The mean frequency is 230 cm⁻¹. By element it is 291 for Al and 168 for As. At 298 K the root-mean-square displacement along one axis is 0.097 Å for Al and 0.091 Å for As.", "The zero-point energy is 42.7 meV per atom, and the vibrational free energy, with it, is 1 meV per atom at 298 K, −114 at 600 K and −325 at 1000 K. At 298 K the entropy is 27.8 and the heat capacity at constant volume 22.1 J/(K·mol of atoms), which is 89% of 3R. These leave out anharmonicity, thermal expansion and any part of the electrons or spins.", "Along (ζ, 0, 0), ζ = 0: 0 (×3), 348 (×3); ζ = 1/4*: 47 (×2), 79, 342 (×2), 365; ζ = 1/2: 82 (×2), 144, 325 (×2), 384; ζ = 3/4*: 96 (×2), 190, 316 (×2), 382; ζ = 1: 96 (×2), 208, 316 (×2), 378.", "Along (ζ, ζ, 0), ζ = 0: as above; ζ = 1/4*: 48, 72, 110, 341, 342, 367; ζ = 1/2: 86, 125, 171, 325, 328, 349; ζ = 3/4*: 100, 132, 193, 314, 320, 351; ζ = 1: 96 (×2), 208, 316 (×2), 378.", "Along (ζ, ζ, ζ), ζ = 0: as above; ζ = 1/8*: 34 (×2), 77, 345 (×2), 360; ζ = 1/4: 59 (×2), 142, 338 (×2), 373; ζ = 3/8*: 70 (×2), 187, 335 (×2), 365; ζ = 1/2: 70 (×2), 205, 335 (×2), 355."]}, "run_times": {"this_calculation": ["The learned potential PET-OMat, relaxation, and finite-displacement phonons in a supercell (128 atoms, 12 displacements): 14 s on 4 vCPUs (AMD EPYC).", "phonopy, phonon spectrum and thermal properties from given force constants (2 atoms): 2 s on 4 vCPUs (AMD EPYC).", "phonopy, phonon dispersion from given force constants (2 atoms): 1 s on 4 vCPUs (AMD EPYC).", "Together these used 68 vCPU-seconds."]}}